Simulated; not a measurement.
{"material": "Hf0.5Zr0.5O2 with Dy on 6.25% of the cation sites and compensating vacancies on 1.56% of the O sites, stress-free", "wanted": "its permittivity, stiffness and piezoelectric constants", "series": ["Hf0.5Zr0.5O2 with 2 X on cation sites and 1 anion vacancy, in a cell of 32 formula units, stress-free: the element X changes", "Fluorite oxides with 2 Dy on cation sites and 1 anion vacancy, in a cell of 32 formula units, stress-free: the host changes", "Hf0.5Zr0.5O2 with 2n Dy on cation sites and n anion vacancies, in a cell of 32 formula units, stress-free: the number n changes"], "method": "Plane-wave PAW DFT in our DFT code, at 0 K, in a neutral periodic cell of 32 formula units, Hf15Zr15Dy2O63, with a smooth cutoff centred at 570 eV (510 in HSE06). Structures were searched with the learned potential PET-MAD, and relaxed on the forces of r²SCAN+rVV10. The cations are in one fixed quasi-random arrangement. Vacancies and guest anions are on the lowest sites that a search of each stress-free phase found. The search for the tetragonal phase leans against forms in which Hf and Zr lose their eighth bond, so such a form can lie lower. The cell's edges are relaxed and its angles held, but for the monoclinic one. The 4f shell of Dy is held in the core. Values in r²SCAN, PBEsol, LDA and HSE06 are each relaxed again in that functional, on its own lattice. Gaps are between the last filled and the first empty level on four k-points that include Γ, after a search for lower electronic states. Optical permittivities and Born charges are by perturbation theory, on k-points that our DFT code refines. The ions' harmonic response, the stiffness and the Berry phases are by finite differences on the k-point (¼, ¼, ¼), and in HSE06 on those four points.", "definitions": "Permittivities are relative and at fixed strain, stiffnesses are at fixed field, and piezoelectric constants are the proper ones. All are those of one domain, with no part from moving walls, hopping defects or a change of phase. Axes 1, 2 and 3 are x, y and z, which lie along or near each cell's a, b and c. In the polar phase a is the long axis, and c points along the polarisation as counted from the fluorite structure. The tetragonal phase has a cell like the fluorite's, and its fourfold axis is that of its largest shift, which is usually a. d33f is along c, with the plane across it clamped. A mean is a third of the trace. The effective polar frequency is that at which one vibration with all the Born charges' strength would give the ions' part of the permittivity. The shifts are means along axis 3, for a field or a strain along it, and linearity is tested only there. Coordinations are Hoppe's effective ones.", "known_errors": ["Mean errors of r²SCAN+rVV10 against measurements at room temperature, with marks that were set beforehand: monoclinic and polar fluorites' static permittivity, 17% on 4 values (mark 25%); bulk yttria-stabilised zirconia's static permittivity, 21% on 4 values (mark 20%) and 44% on 1 change with doping, which misses; doped tetragonal and cubic films' static permittivity, 41% on 6 values (mark 25%), which misses; yttria-stabilised zirconia's optical permittivity, 9% on 1 value (mark 10%).", "For HfO2 and its alloys alone, the sizes were off by these amounts: static permittivity −31 to +145% (8 values).", "For ZrO2 and its alloys alone, the sizes were off by these amounts: static permittivity −11 to +27% (6 values); optical permittivity +9% (1 value).", "Laboratories differ by up to about half on these permittivities. Stiffnesses, piezoelectric constants, strained films and uncompensated vacancies weren't checked against measurements.", "Against denser k-meshes, in one or two doped cells, the semilocal permittivities, stiffnesses and e33 moved by 0.2% at most, and the shears' e by under 2%, but the one k-point splits tetragonal HfO2's two equal principal values by up to 6%.", "In 16 polar cells VASP, along our DFT code's patterns of shifts, differed on average by 2.9% in the ions' part of ε33, 3.7% in e33 and 0.6% in C33.", "In 3 doped hafnias, the standard deviation between two or three quasi-random arrangements was 0 to 2% in the monoclinic phase's mean static permittivity, 1 to 5% in the polar one's, 18 to 39% in the tetragonal one's and 7 to 43% in e33.", "In 5 doped zirconias, the standard deviation between two or three quasi-random arrangements was 0 to 1% in the monoclinic phase's mean static permittivity, 1 to 10% in the polar one's, 2 to 7% in the tetragonal one's and 3 to 32% in e33."], "phases": {"polar orthorhombic (Pca2₁)": {"mean_static_permittivity": {"r²SCAN+rVV10": 22.9, "r²SCAN": 23.7, "PBEsol": 24.2, "LDA": 22.9, "HSE06": 22.8}, "static_permittivity_11_22_33": {"r²SCAN+rVV10": [19.9, 24.1, 24.7], "r²SCAN": [20.4, 25.1, 25.5], "PBEsol": [21.1, 26.0, 25.6], "LDA": [19.9, 24.4, 24.2], "HSE06": [19.7, 24.0, 24.7]}, "mean_optical_permittivity": {"r²SCAN+rVV10": 4.83, "r²SCAN": 4.81, "PBEsol": 5.25, "LDA": 5.26, "HSE06": 4.49}, "e33_C_per_m2": {"r²SCAN+rVV10": -1.46, "r²SCAN": -1.28, "PBEsol": -1.35, "LDA": -1.54, "HSE06": -1.22}, "e31_C_per_m2": {"r²SCAN+rVV10": -1.31, "r²SCAN": -1.56, "PBEsol": -1.25, "LDA": -0.92, "HSE06": -1.62}, "e32_C_per_m2": {"r²SCAN+rVV10": -1.6, "r²SCAN": -1.58, "PBEsol": -1.5, "LDA": -1.48, "HSE06": -1.5}, "e15_C_per_m2": {"r²SCAN+rVV10": -0.19, "r²SCAN": -0.25, "PBEsol": -0.19, "LDA": -0.1, "HSE06": -0.26}, "e24_C_per_m2": {"r²SCAN+rVV10": 0.65, "r²SCAN": 0.65, "PBEsol": 0.69, "LDA": 0.72, "HSE06": 0.56}, "d33_pm_per_V": {"r²SCAN+rVV10": -2.5, "r²SCAN": -1.7, "PBEsol": -2.3, "LDA": -3.1, "HSE06": -1.6}, "d31_pm_per_V": {"r²SCAN+rVV10": -1.6, "r²SCAN": -2.9, "PBEsol": -1.6, "LDA": -0.1, "HSE06": -3.3}, "d32_pm_per_V": {"r²SCAN+rVV10": -2.7, "r²SCAN": -2.5, "PBEsol": -2.7, "LDA": -2.7, "HSE06": -2.2}, "d15_pm_per_V": {"r²SCAN+rVV10": -2.3, "r²SCAN": -3.2, "PBEsol": -2.5, "LDA": -1.2, "HSE06": -3.5}, "d24_pm_per_V": {"r²SCAN+rVV10": 7.5, "r²SCAN": 7.6, "PBEsol": 8.6, "LDA": 8.5, "HSE06": 6.4}, "d33f_pm_per_V": {"r²SCAN+rVV10": -3.93, "r²SCAN": -3.4, "PBEsol": -3.74, "LDA": -4.14, "HSE06": -3.15}, "C11_C22_C33_GPa": {"r²SCAN+rVV10": [374, 383, 377], "r²SCAN": [353, 382, 381], "PBEsol": [360, 370, 365], "LDA": [394, 388, 377], "HSE06": [348, 393, 391]}, "C23_C13_C12_GPa": {"r²SCAN+rVV10": [126, 116, 150], "r²SCAN": [126, 108, 139], "PBEsol": [125, 116, 146], "LDA": [133, 133, 166], "HSE06": [128, 104, 136]}, "C44_C55_C66_GPa": {"r²SCAN+rVV10": [87, 82, 118], "r²SCAN": [85, 77, 113], "PBEsol": [81, 77, 112], "LDA": [85, 85, 121], "HSE06": [88, 75, 113]}, "Hill_bulk_and_shear_moduli_GPa": {"r²SCAN+rVV10": [213, 105], "r²SCAN": [207, 102], "PBEsol": [207, 99], "LDA": [224, 105], "HSE06": [207, 104]}, "gap_eV": {"r²SCAN+rVV10": 3.77, "r²SCAN": 3.84, "PBEsol": 3.38, "LDA": 3.34, "HSE06": 4.95}, "lattice_constants_A": {"r²SCAN+rVV10": [5.265, 5.056, 5.092], "r²SCAN": [5.281, 5.068, 5.107], "PBEsol": [5.256, 5.051, 5.085], "LDA": [5.209, 5.013, 5.043], "HSE06": [5.271, 5.063, 5.102]}, "what_explains_them_in_r²SCAN+rVV10": {"volume_per_cation_site_A3": 33.88, "density_g_per_cm3": 8.238, "by_element": {"Dy": {"coordination": 6.4, "bond_A": 2.27, "bader_charge_e": 2.19, "mean_born_charge_e": 3.98, "shift_against_O_pm_per_MV_per_cm": 1.06, "shift_against_O_pm_per_percent_of_strain": -1.86}, "Hf": {"coordination": 6.7, "bond_A": 2.131, "bader_charge_e": 2.73, "mean_born_charge_e": 5.22, "shift_against_O_pm_per_MV_per_cm": 0.8, "shift_against_O_pm_per_percent_of_strain": -1.06}, "Zr": {"coordination": 6.6, "bond_A": 2.142, "bader_charge_e": 2.69, "mean_born_charge_e": 5.29, "shift_against_O_pm_per_MV_per_cm": 0.85, "shift_against_O_pm_per_percent_of_strain": -1.05}, "O": {"coordination": 3.4, "bond_A": 2.14, "bader_charge_e": -1.36, "mean_born_charge_e": -2.63}}, "largest_shear_stress_that_the_held_shape_leaves_GPa": 0.6, "anions'_mean_polar_shift_A": 0.273, "vacancies'_and_guest_anions'_sites": [{"what": "anion vacancy", "bonded_sites": ["Dy", "Hf", "Zr"], "nearest_dopant_A": 2.0}], "effective_polar_frequency_per_cm": 303, "ions'_part_of_the_permittivity_33": {"linear": 20.0, "between fields of ±1 MV/cm": 20.0}, "with_the_ions_clamped": {"e33_C_per_m2": 0.6, "C33_GPa": 429}, "ions'_part_of_e33_C_per_m2": {"linear": -2.06, "between strains of ±0.5%": -2.06}}}, "tetragonal (P4₂/nmc)": {"mean_static_permittivity": {"r²SCAN+rVV10": 46.9, "r²SCAN": 60.6, "PBEsol": 49.4, "LDA": 38.5, "HSE06": 51.2}, "static_permittivity's_principal_values": {"r²SCAN+rVV10": [20.7, 54.3, 65.7], "r²SCAN": [20.6, 68.6, 92.6], "PBEsol": [22.3, 56.8, 69.0], "LDA": [23.2, 42.5, 49.8], "HSE06": [20.9, 60.2, 72.6]}, "mean_optical_permittivity": {"r²SCAN+rVV10": 4.89, "r²SCAN": 4.86, "PBEsol": 5.33, "LDA": 5.35, "HSE06": 4.55}, "Hill_bulk_and_shear_moduli_GPa": {"r²SCAN+rVV10": [199, 71]}, "gap_eV": {"r²SCAN+rVV10": 4.65, "r²SCAN": 4.68, "PBEsol": 4.1, "LDA": 4.05, "HSE06": 5.84}, "lattice_constants_A": {"r²SCAN+rVV10": [5.169, 5.082, 5.091], "r²SCAN": [5.194, 5.094, 5.103], "PBEsol": [5.153, 5.074, 5.084], "LDA": [5.089, 5.033, 5.046], "HSE06": [5.176, 5.085, 5.094]}, "share_of_Hf_and_Zr_with_eight_bonds_of_those_that_vacancies_allow": {"r²SCAN+rVV10": 0.99, "r²SCAN": 0.95, "PBEsol": 0.99, "LDA": 0.99, "HSE06": 0.99}, "what_explains_them_in_r²SCAN+rVV10": {"volume_per_cation_site_A3": 33.43, "density_g_per_cm3": 8.348, "by_element": {"Dy": {"coordination": 7.7, "bond_A": 2.324, "bader_charge_e": 2.22, "mean_born_charge_e": 4.01, "shift_against_O_pm_per_MV_per_cm": 1.87}, "Hf": {"coordination": 6.6, "bond_A": 2.137, "bader_charge_e": 2.73, "mean_born_charge_e": 5.28, "shift_against_O_pm_per_MV_per_cm": 2.26}, "Zr": {"coordination": 6.9, "bond_A": 2.162, "bader_charge_e": 2.7, "mean_born_charge_e": 5.4, "shift_against_O_pm_per_MV_per_cm": 2.1}, "O": {"coordination": 3.4, "bond_A": 2.159, "bader_charge_e": -1.36, "mean_born_charge_e": -2.67}}, "largest_shear_stress_that_the_held_shape_leaves_GPa": 0.5, "anions'_mean_tetragonal_shift_along_a_b_c_A": [0.22, 0.01, 0.06], "vacancies'_and_guest_anions'_sites": [{"what": "anion vacancy", "bonded_sites": ["Hf", "Hf", "Zr", "Zr"], "nearest_dopant_A": 4.0}], "effective_polar_frequency_per_cm": 200, "ions'_part_of_the_permittivity_33": {"linear": 52.8, "between fields of ±1 MV/cm": 53.9}}}, "monoclinic (P2₁/c)": {"mean_static_permittivity": {"r²SCAN+rVV10": 18.1, "r²SCAN": 18.5, "PBEsol": 19.0, "LDA": 18.1, "HSE06": 17.9}, "static_permittivity's_principal_values": {"r²SCAN+rVV10": [15.3, 18.8, 20.3], "r²SCAN": [15.8, 19.1, 20.7], "PBEsol": [16.1, 19.6, 21.4], "LDA": [15.2, 18.6, 20.3], "HSE06": [15.5, 18.3, 19.8]}, "mean_optical_permittivity": {"r²SCAN+rVV10": 4.65, "r²SCAN": 4.62, "PBEsol": 5.04, "LDA": 5.05, "HSE06": 4.32}, "Hill_bulk_and_shear_moduli_GPa": {"r²SCAN+rVV10": [191, 92]}, "gap_eV": {"r²SCAN+rVV10": 4.15, "r²SCAN": 4.21, "PBEsol": 3.7, "LDA": 3.65, "HSE06": 5.35}, "lattice_constants_A": {"r²SCAN+rVV10": [5.311, 5.149, 5.21], "r²SCAN": [5.338, 5.169, 5.211], "PBEsol": [5.31, 5.148, 5.201], "LDA": [5.257, 5.103, 5.166], "HSE06": [5.336, 5.172, 5.197]}, "what_explains_them_in_r²SCAN+rVV10": {"angles_deg": [90.0, 90.0, 99.2], "volume_per_cation_site_A3": 35.16, "density_g_per_cm3": 7.937, "by_element": {"Dy": {"coordination": 6.8, "bond_A": 2.276, "bader_charge_e": 2.2, "mean_born_charge_e": 3.92, "shift_against_O_pm_per_MV_per_cm": 0.52}, "Hf": {"coordination": 6.6, "bond_A": 2.123, "bader_charge_e": 2.72, "mean_born_charge_e": 5.14, "shift_against_O_pm_per_MV_per_cm": 0.54}, "Zr": {"coordination": 6.6, "bond_A": 2.138, "bader_charge_e": 2.68, "mean_born_charge_e": 5.23, "shift_against_O_pm_per_MV_per_cm": 0.54}, "O": {"coordination": 3.4, "bond_A": 2.137, "bader_charge_e": -1.35, "mean_born_charge_e": -2.59}}, "largest_shear_stress_that_the_held_shape_leaves_GPa": 0.4, "vacancies'_and_guest_anions'_sites": [{"what": "anion vacancy", "bonded_sites": ["Hf", "Hf", "Zr"], "nearest_dopant_A": 3.6}], "effective_polar_frequency_per_cm": 344, "ions'_part_of_the_permittivity_33": {"linear": 14.1, "between fields of ±1 MV/cm": 14.1}}}}, "changes": {"from": "Hf0.5Zr0.5O2, stress-free", "the polar phase's mean static permittivity": {"r²SCAN+rVV10": 0.0, "r²SCAN": 0.1, "PBEsol": 0.0, "LDA": 0.2, "HSE06": 0.1, "methods_agree_on_the_sign": "too close to tell"}, "the polar phase's e33, in C/m²": {"r²SCAN+rVV10": 0.06, "r²SCAN": 0.09, "PBEsol": 0.09, "LDA": 0.07, "HSE06": 0.13, "methods_agree_on_the_sign": "yes"}, "the polar phase's d33 with its plane clamped, in pm/V": {"r²SCAN+rVV10": -0.05, "r²SCAN": 0.08, "PBEsol": 0.08, "LDA": 0.02, "HSE06": 0.17, "methods_agree_on_the_sign": "too close to tell"}, "the tetragonal phase's mean static permittivity": {"r²SCAN+rVV10": -13.3, "r²SCAN": -16.7, "PBEsol": -14.0, "LDA": -7.7, "HSE06": -11.7, "methods_agree_on_the_sign": "yes"}, "the monoclinic phase's mean static permittivity": {"r²SCAN+rVV10": -0.4, "r²SCAN": -0.3, "PBEsol": -0.4, "LDA": -0.4, "HSE06": -0.2, "methods_agree_on_the_sign": "too close to tell"}}, "r²SCAN+rVV10_structure_of_the_polar_phase": {"cell_A": [[10.53, 0.0, 0.0], [0.0, 10.111, 0.0], [0.0, 0.0, 10.184]], "fractional_positions": {"Dy": "0.9884 0.9951 0.9975; 0.7645 0.4878 0.7430", "Hf": "0.9845 0.9902 0.5013; 0.0191 0.7586 0.2500; 0.9846 0.4905 0.4966; 0.0153 0.2586 0.7497; 0.7356 0.7592 0.4975; 0.7340 0.2558 0.4981; 0.4983 0.7631 0.7406; 0.5145 0.7585 0.2485; 0.4858 0.4901 0.0035; 0.4866 0.4880 0.5037; 0.5157 0.2562 0.7514; 0.2665 0.9910 0.2483; 0.2351 0.7569 0.9998; 0.2327 0.7582 0.4976; 0.2333 0.2617 0.0035", "Zr": "0.0173 0.7554 0.7487; 0.9856 0.4908 0.0001; 0.0173 0.2596 0.2505; 0.7651 0.9881 0.7462; 0.7677 0.9943 0.2555; 0.7402 0.7673 0.0179; 0.7659 0.4918 0.2509; 0.7349 0.2583 0.0018; 0.4840 0.9920 0.9972; 0.4837 0.9936 0.4974; 0.5150 0.2589 0.2502; 0.2597 0.9929 0.7502; 0.2675 0.4884 0.7505; 0.2680 0.4926 0.2523; 0.2337 0.2569 0.4999", "O": "0.8570 0.8471 0.8717; 0.8832 0.8516 0.6234; 0.8692 0.8546 0.3777; 0.8797 0.8506 0.1336; 0.9340 0.5937 0.8231; 0.8242 0.5929 0.5545; 0.9377 0.5879 0.3129; 0.8121 0.5875 0.0603; 0.8731 0.3441 0.8770; 0.8850 0.3515 0.6207; 0.8652 0.3559 0.3754; 0.8841 0.3599 0.1270; 0.9299 0.0869 0.7998; 0.8125 0.0834 0.5613; 0.9358 0.0902 0.3223; 0.8108 0.0946 0.0795; 0.6140 0.8590 0.8735; 0.6287 0.8885 0.6245; 0.6149 0.8907 0.3756; 0.6319 0.8998 0.1276; 0.5840 0.6449 0.5950; 0.6848 0.6630 0.3190; 0.5716 0.6573 0.0728; 0.6127 0.3896 0.8776; 0.6277 0.3806 0.6196; 0.6174 0.3958 0.3750; 0.6331 0.3937 0.1261; 0.6774 0.1491 0.8262; 0.5672 0.1536 0.5736; 0.6808 0.1601 0.3231; 0.5622 0.1604 0.0702; 0.3621 0.8555 0.8714; 0.3787 0.8565 0.6191; 0.3646 0.8545 0.3708; 0.3870 0.8554 0.1212; 0.4493 0.5913 0.8257; 0.3272 0.5963 0.5758; 0.4373 0.5931 0.3275; 0.3216 0.5923 0.0728; 0.3673 0.3553 0.8755; 0.3846 0.3546 0.6259; 0.3688 0.3577 0.3774; 0.3829 0.3558 0.1258; 0.4327 0.0857 0.8166; 0.3157 0.0903 0.5700; 0.4334 0.0895 0.3190; 0.3164 0.0888 0.0681; 0.1206 0.8842 0.8687; 0.1328 0.8933 0.6207; 0.1165 0.8948 0.3748; 0.1413 0.8873 0.1286; 0.1889 0.6538 0.8221; 0.0728 0.6553 0.5694; 0.1846 0.6594 0.3222; 0.0666 0.6616 0.0693; 0.1186 0.3929 0.8756; 0.1343 0.3938 0.6260; 0.1180 0.3944 0.3756; 0.1368 0.4018 0.1261; 0.1789 0.1570 0.8269; 0.0670 0.1587 0.5698; 0.1862 0.1592 0.3201; 0.0716 0.1732 0.0762"}}, "run_times": ["one phase's search with PET-MAD, and its r²SCAN+rVV10 relaxations in our DFT code, 6 runs (95 atoms): 442 to 2,379 s each on 8 vCPUs (AMD EPYC).", "r²SCAN+rVV10 relaxations and responses to fields and strains, for 3 phases, in our DFT code (95 atoms): 4,053 s on 16 vCPUs (AMD EPYC).", "the phases relaxed again in r²SCAN, in our DFT code, with steps from PET-MAD (95 atoms): 185 s on 8 vCPUs (AMD EPYC).", "r²SCAN relaxations and responses to fields and strains, for 3 phases, in our DFT code (95 atoms): 2,410 s on 16 vCPUs (AMD EPYC).", "the phases relaxed again in PBEsol, in our DFT code, with steps from PET-MAD (95 atoms): 126 s on 8 vCPUs (AMD EPYC).", "PBEsol relaxations and responses to fields and strains, for 3 phases, in our DFT code (95 atoms): 1,491 s on 16 vCPUs (AMD EPYC).", "the phases relaxed again in LDA, in our DFT code, with steps from PET-MAD (95 atoms): 162 s on 8 vCPUs (AMD EPYC).", "LDA relaxations and responses to fields and strains, for 3 phases, in our DFT code (95 atoms): 1,072 s on 16 vCPUs (AMD EPYC).", "HSE06 relaxations and responses to fields and strains, for 3 phases, in our DFT code (95 atoms): 455 s on one H200."]}